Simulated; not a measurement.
{"formula": "SrPtGa", "space_group": "P6_3/mmc", "property": "orbital make-up of the electronic states", "method": {"name": "r²SCAN, with Löwdin's projections of the states", "program": "our DFT code", "known_error": "In our tests on 61 crystals, our DFT code and VASP agreed within 0.05 eV on a centre and 1 point on a share nine times in ten, but another choice of orbitals often changes a share by 10 to 60% of itself, and typically moves a centre by 0.1 eV, or by 0.3 for an early metal's d and 0.7 for a metal's p."}, "notes": ["Our DFT code projects the states on free atoms' orbitals, made orthogonal by Löwdin's method, and our own script averages over energy, so counts and shares are approximate.", "A shell's centre is the mean energy of the middle 80% of its filled states, over all its element's atoms, and its marks are the means around their 10% and 90% points. Its count includes its share of the bonds, so a formally empty shell has one too.", "Energies are from the Fermi level, and states are counted down to −12 eV, or −17 for Ga 4s and Ga 4p. A shell may have gaps between its marks, so its centre is a mean and needn't be a level. Weight in a distant band can pull a mark far out, and the centre too.", "Densities of states are of both spins, and are converged to about 5%, except beside narrow peaks and in dips. Those at the Fermi level are averaged over about 0.1 eV, so beside a steep edge they take in its tail.", "The rest of the states lies in shells that aren't named, such as most elements' outer s, or in no orbital, as between the atoms. Most metals' empty p shells aren't projected on, so their neighbours' counts and shares take in part of that weight.", "The empty d shell of Sr is projected on for the shares, and not for the counts.", "The d shell of Sr is wide enough to take in part of the neighbours' states, so its weight at the Fermi level can be too high.", "These states are calculated without spin–orbit coupling, which would split Pt 5d."], "caution": "The crystal's structure or ground state is in some doubt; see the notes after the results.", "structure": {"cell": {"a": 4.323, "c": 8.943}, "sites": [["Sr", "2a", 0, 0, 0], ["Pt", "2c", "1/3", "2/3", 0.25], ["Ga", "2d", "1/3", "2/3", 0.75]], "relaxed_in": "r²SCAN", "starting_structure": "a calculated one from the Alexandria database"}, "values": {"filled_shells": {"Pt 5d": {"electrons_per_atom": 9.2, "centre_eV": -3.28, "lower_mark_eV": -4.4, "upper_mark_eV": -2.4}, "Ga 4s": {"electrons_per_atom": 1.5, "centre_eV": -6.5, "lower_mark_eV": -8.0, "upper_mark_eV": -1.6}, "Ga 4p": {"electrons_per_atom": 2.4, "centre_eV": -2.72, "lower_mark_eV": -4.5, "upper_mark_eV": -0.3}}, "states_at_the_fermi_level_per_eV_per_atom": 0.57, "mean_states_per_eV_per_atom_in_ranges_from_the_fermi_level": {"−1.5 to 0 eV": 0.38, "−0.3 to 0 eV": 0.51, "0 to 0.3 eV": 0.61, "0 to 1.5 eV": 0.62}, "shares_at_the_fermi_level_percent": {"Ga 4p": 46, "Sr 4d": 25, "Pt 5d": 15, "Ga 4s": 4, "the rest": 11}, "states_at_the_fermi_level_per_eV_per_atom_of_its_element": {"Sr 4d": 0.42, "Pt 5d": 0.25, "Ga 4s": 0.063, "Ga 4p": 0.78}}, "ground_state": {"method": "r²SCAN", "program": "our DFT code", "energy_above_hull_meV_per_atom": 22, "magnetic_order": "none"}, "notes_on_the_results": {"notes": ["Within 1.5 eV of the Fermi level the density of states, per eV and atom and averaged over about 0.1 eV, is highest (0.79) at +0.85 eV. Within 1.5 eV of the Fermi level it is lowest (0.24) at −1.05 eV.", "The remaining notes are on the crystal's structure and ground state.", "The crystal lies 22 meV per atom above another structure of this formula, one from Alexandria in space group P2_13."]}, "run_times": {"this_property": ["Our DFT code, r²SCAN single point with density of states, 2 runs (6 atoms, 400 k-points, 2,592-point k-mesh for the density of states): 29 to 34 s each on 4 vCPUs (AMD EPYC).", "Of these, the runs added for the analysis of the shells (methods run: r²SCAN) used 1.9 vCPU-minutes.", "Of these, the runs added for the analysis of the Fermi level (methods run: r²SCAN) used 2.3 vCPU-minutes.", "A calculation may also rest on runs that weren't added for it."]}}